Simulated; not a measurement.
{"formula": "Tl3As2F9", "space_group": "P-3m1", "property": "spin–orbit splittings at the band edges", "method": {"name": "r²SCAN with spin–orbit coupling", "program": "dft", "known_error": "In our tests on 11 semiconductors with no atom heavier than tellurium, r²SCAN's split-off energies were typically 5% under the measured ones (in Carrier and Wei, arXiv:cond-mat/0403409), while its gaps are usually too narrow, and its spin splittings have had only one test against measurement (Sakano et al., arXiv:1205.3005)."}, "notes": ["The bands, and so the gap, were made self-consistent with spin–orbit coupling, with no atom moved.", "The crystal has an inversion, which with time reversal keeps every level twofold, so no band's spins are split.", "The remaining notes are on the crystal's structure and ground state.", "Without spin–orbit coupling, the gap in r²SCAN of a halide of Tl or Pb is typically about 10% too narrow.", "With spin–orbit coupling a gap in r²SCAN is usually too narrow, so it needn't be nearer the real one than the gap without."], "structure": {"cell": {"a": 6.472, "c": 7.345}, "sites": [["Tl", "1a", 0, 0, 0], ["Tl", "2d", "1/3", "2/3", 0.3034], ["As", "2d", "1/3", "2/3", 0.8153], ["F", "3e", 0.5, 0, 0], ["F", "6i", 0.1992, 0.8008, 0.6714]], "relaxed_in": "r²SCAN", "starting_structure": "a calculated one from the Alexandria database"}, "values": {"r²SCAN_gap_without_the_coupling_eV": 2.8, "r²SCAN_gap_with_the_coupling_eV": 2.45, "valence_top_at": "Γ", "conduction_bottom_at": "L", "valence_spin_splitting_meV": 0, "valence_spin_splitting_coefficient_α_eV_Å": 0, "conduction_spin_splitting_meV": 0, "conduction_spin_splitting_coefficient_α_eV_Å": 0}, "ground_state": {"method": "r²SCAN", "program": "dft", "energy_above_hull_meV_per_atom": 78, "magnetic_order": "none"}, "notes_on_the_results": {"notes": ["Without the coupling, neither edge is a threefold level that lies clear of the other bands, so no split-off energy is given."]}, "run_times": {"this_property": ["r²SCAN+SOC single point with band energies (14 atoms, 36 k-points, with a search for the band edges over many further k-points): 7 s on 16 vCPUs (Intel Xeon)."]}}